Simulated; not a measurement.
{"formula": "NaPuMoO4(SeO4)", "space_group": "I-4", "property": "refractive index and optical absorption", "method": {"name": "r²SCAN by independent particles, moved to HSE06's gap, without excitons, local fields, phonons or spin–orbit coupling", "program": "dft", "known_error": "In our test on PbTe, whose gap spin–orbit coupling nearly closes, this method falsely made it a solar cell of 28% efficiency."}, "notes": ["Spin–orbit coupling, which is left out, splits a partly filled f shell, and may change the gap and this spectrum markedly.", "The onsets share the error of HSE06's gap. We have no test on such magnets, and in our tests on four magnetic dioxides of actinides HSE06 missed the measured gap by 0.3 eV on average.", "The remaining notes are on the crystal's structure and ground state.", "A partly filled 5f shell has several states in r²SCAN, and a calculation can end in one that is up to 0.1 eV per atom above the lowest, with another gap and another ranking of the magnetic orders.", "r²SCAN puts the filled 5f levels of plutonium too high and the empty ones too low, so the real gap may be much wider than r²SCAN's, as it was by 1.5 to 2 eV in our tests of three dioxides.", "With spin–orbit coupling a gap in r²SCAN is usually too narrow, so it needn't be nearer the real one than the gap without.", "r²SCAN can choose the wrong magnetic order, or give one to a crystal that really has none."], "caution": "Some of these results are doubtful; see the notes after them.", "values": {"refractive_index_at_long_wavelengths": 1.96, "electronic_permittivity": 3.83, "refractive_index_at_589_nm": 2.01, "refractive_index_at_589_nm_by_polarisation": {"across c": 2.0, "along c": 2.04}, "birefringence_at_long_wavelengths": 0.033, "birefringence_at_589_nm": 0.047, "abbe_number": null, "onset_of_direct_absorption_at_1_per_μm_eV": 2.92, "onset_above_band_gap_eV": 0.25, "onset_of_direct_absorption_at_10_per_μm_eV": 4.03, "direct_absorption_at_589_nm_per_μm": 0, "efficiency_of_an_ideal_solar_cell_0.5_μm_thick_by_direct_absorption_percent": 5.9}, "structure": {"cell": {"a": 5.225, "c": 11.524}, "sites": [["Na", "2a", 0, 0, 0], ["Pu", "2c", 0, 0.5, 0.25], ["Mo", "2b", 0, 0, 0.5], ["Se", "2d", 0, 0.5, 0.75], ["O", "8g", 0.1306, 0.2515, 0.4147], ["O", "8g", 0.1423, 0.7226, 0.8289]], "relaxed_in": "r²SCAN", "starting_structure": "a calculated one from the Open Quantum Materials Database"}, "ground_state": {"method": "r²SCAN", "program": "dft", "energy_above_hull_meV_per_atom": 55, "magnetic_order": "ferromagnetic", "kind_of_order_is_decided_in_this_method": false}, "notes_on_the_results": {"notes": ["Spin–orbit coupling takes much of r²SCAN's gap, so this spectrum, which lacks it, may be far from the real one.", "Every transition is moved up by 2.16 eV, which makes the least direct gap 2.67 eV, as in HSE06. That is also its band gap.", "The transition across r²SCAN's least direct gap, at Γ, is forbidden or nearly so: its Kane energy 2|p|²/m is under 0.01 eV. No transition at that point up to 3.0 eV higher has a mean Kane energy of 1 eV.", "Some polarisation reaches 1 per μm at 2.78 eV, and at 2.98 eV all of them do, a spread of 0.20 eV. By axis, it is first reached at 2.86 eV across c and 2.95 eV along c.", "Up to 10 eV, the mean ε₂, smoothed by 0.1 eV, has peaks of 1.1 at 4.3 eV, 0.67 at 5.0 eV, 4.2 at 7.0 eV and 4.0 at 7.6 eV.", "The mean index rises by 0.0518 from 656 to 486 nm, for an Abbe number of 19.5, which doesn't count, since the crystal absorbs at or near those wavelengths.", "Sunlight (AM1.5G) offers 4.3 mA/cm² above the band gap of 2.67 eV, of which a film 500 nm thick on a mirror, with no reflection at its front, absorbs 2.7. With only the radiative loss of a perfect absorber with that gap, a film's efficiency would be 5.9%. That is as uncertain as the absorption near the edge.", "The shift exceeds the gap that it corrects, so the strength of the absorption near the edge is uncertain. Where that absorption is strong, the index is uncertain too, even at long wavelengths. In a magnet one shift for all transitions is crude, and those within an ion's own shell, which colour many such crystals, are missing. Its magnetic order, with its orbitals, has less symmetry than the given structure, and so adds to any difference between polarisations. Domains, or warmth, would average that part out. With Pu, spin–orbit coupling could lower the edge by anything from almost nothing to about 1.2 eV, and no value from this spectrum is corrected for that. If p, d or f levels of Pu form a band edge, spin–orbit coupling mixes them, which can brighten a weak or forbidden transition, though not one that parity forbids, and can shrink the spread between polarisations. r²SCAN misplaces the f levels of Pu, so the transitions from or to them are unreliable.", "The order of its spins splits polarisations that the given structure makes alike, so the spread of the onsets is unsure, and the birefringence may owe something to that order.", "The remaining notes are on the crystal's structure and ground state.", "The ground state's moments on plutonium are the spins alone, without the orbital moments that spin–orbit coupling brings. The real moments on plutonium, and their order, may be quite different, or they may vanish.", "The magnetic order is undecided, since the lowest states are too close to rank with confidence.", "A distortion to a lower symmetry shifts atoms by up to 0.02 Å, which is averaged out in the structure that is given."]}, "run_times": {"this_property": ["HSE06 single point with band energies, 2 runs (12 atoms, 45 k-points, bands at 7 k-points, spin-polarised): 3.3 to 4.4 min each on 16 vCPUs (Intel Xeon).", "PBEsol+U single point, 2 runs (12 atoms, 16 k-points, spin-polarised): 14 to 42 s each on 4 vCPUs (Intel Xeon).", "PBEsol+U search for the lowest filling of the orbitals (12 atoms, 16 k-points, spin-polarised, light settings): 2.3 min on 4 vCPUs (Intel Xeon).", "r²SCAN single point with independent-particle optics, 2 runs (12 atoms, 245 k-points, spin-polarised): 2.2 min (1 k-point for the optics, 33 empty bands) and 7.2 min (52 empty bands, k·p interpolation between the k-points) on 16 vCPUs (Intel Xeon).", "Together these used 4.8 vCPU-hours."]}}